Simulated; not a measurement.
{"formula": "CaGd2B10O19", "space_group": "C2", "property": "refractive index and optical absorption", "method": {"name": "r²SCAN by independent particles, moved to HSE06's gap, without excitons, local fields, phonons or spin–orbit coupling", "program": "dft", "known_error": "We have no test on magnets, and in our tests on 54 other crystals with direct gaps over 1.2 eV, it missed the refractive index measured below the gap by 3% on average."}, "notes": ["In a magnet one shift for all transitions is crude, and those within an ion's own shell, which colour many such crystals, are missing. r²SCAN misplaces the f levels of Gd, so the transitions from or to them are unreliable.", "The onsets share the error of HSE06's gap. In our tests on 19 crystals other than halides to which it gave over 6 eV, HSE06 missed the measured gap, mostly an edge of absorption, by 0.65 eV on average, and was usually too narrow.", "Coordinates of k are in the reciprocal axes of the conventional cell.", "The remaining notes are on the crystal's structure and ground state.", "The gap in r²SCAN is typically 20 to 30% too narrow, by our tests.", "r²SCAN can choose the wrong magnetic order, or give one to a crystal that really has none."], "caution": "The crystal's structure or ground state is in some doubt; see the notes after the results.", "values": {"refractive_index_at_long_wavelengths": 1.64, "electronic_permittivity": 2.67, "refractive_index_at_589_nm": 1.64, "refractive_index_at_589_nm_by_polarisation": {"along b": 1.63, "at 40° from a": 1.63, "at 42° from c": 1.68}, "birefringence_at_long_wavelengths": 0.046, "birefringence_at_589_nm": 0.048, "abbe_number": 99, "onset_of_direct_absorption_at_1_per_μm_eV": 7.34, "onset_above_band_gap_eV": 0.07, "onset_of_direct_absorption_at_10_per_μm_eV": 9.4, "direct_absorption_at_589_nm_per_μm": 0, "efficiency_of_an_ideal_solar_cell_0.5_μm_thick_by_direct_absorption_percent": 0.0}, "structure": {"cell": {"a": 10.861, "b": 6.496, "c": 8.965, "beta": 91.96}, "sites": [["Ca", "2a", 0, 0.0066, 0], ["Gd", "4c", 0.1578, 0.1796, 0.643], ["B", "4c", 0.0433, 0.5103, 0.343], ["B", "4c", 0.0731, 0.8805, 0.3751], ["B", "4c", 0.1104, 0.7491, 0.7715], ["B", "4c", 0.1776, 0.203, 0.296], ["B", "4c", 0.2325, 0.2111, 0.026], ["O", "2b", 0, 0.9539, 0.5], ["O", "4c", 0.0097, 0.898, 0.7557], ["O", "4c", 0.0744, 0.3089, 0.3751], ["O", "4c", 0.0698, 0.5406, 0.7195], ["O", "4c", 0.1199, 0.6655, 0.3878], ["O", "4c", 0.1464, 0.1911, 0.1372], ["O", "4c", 0.1459, 0.7409, 0.9308], ["O", "4c", 0.1857, 0.0018, 0.3697], ["O", "4c", 0.1904, 0.1914, 0.8843], ["O", "4c", 0.211, 0.8217, 0.6809]], "relaxed_in": "r²SCAN", "starting_structure": "a guess, made by putting other elements into another crystal's structure, and relaxing or resizing it with learned potentials"}, "ground_state": {"method": "r²SCAN", "program": "dft", "energy_above_hull_meV_per_atom": 0, "magnetic_order": "ferromagnetic", "kind_of_order_is_decided_in_this_method": false}, "notes_on_the_results": {"notes": ["Every transition is moved up by 2.97 eV, which makes the least direct gap 7.32 eV, as in HSE06. The band gap in HSE06 is 7.27 eV, and without a phonon or the flip of a spin nothing is absorbed between the two.", "The transition across r²SCAN's least direct gap, at the zone-boundary point k = (1, 0, 0), is weak: its Kane energy 2|p|²/m is 0.02 eV, as a mean over polarisations. That is summed over the 4 transitions within about 0.03 eV of the lowest. No transition at that point up to 3.0 eV higher has a mean Kane energy of 1 eV.", "The polarisations' onsets lie close together: their spread, from where one reaches 1 per μm to where all do, is 0.02 eV.", "Up to 14 eV, the mean ε₂, smoothed by 0.1 eV, has peaks of 0.27 at 7.6 eV and 2.9 at 12.6 eV.", "The remaining notes are on the crystal's structure and ground state.", "The magnetic order is undecided, since the lowest states are too close to rank with confidence."]}, "run_times": {"this_property": ["HSE06 single point with band energies (32 atoms, 18 k-points, bands at 5 k-points, spin-polarised): 76 s on 16 vCPUs (Intel Xeon).", "r²SCAN single point with independent-particle optics (32 atoms, 144 k-points, 72-point k-mesh for the optics, 209 bands, k·p interpolation between the k-points, spin-polarised): 2.9 min on 16 vCPUs (Intel Xeon).", "r²SCAN single point with independent-particle optics (32 atoms, 144 k-points, 1 k-point for the optics, 78 empty bands, spin-polarised): 3.4 min on 16 vCPUs (Intel Xeon).", "Together these used 2.0 vCPU-hours."]}}